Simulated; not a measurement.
{"material": "amorphous Si₅₆La₃₆Al₈ oxide", "nominal_atomic_percent": {"Al": 2.88, "La": 12.95, "O": 64.03, "Si": 20.14}, "how_its_cells_were_made": "The learned potential PET-MAD-S 1.6 cooled 6 melts of about 100 atoms (starting temperature 3800 to 4200 K) at 83 to 93 K/ps, with its pressure corrected to DFT's, to 45% of their starting temperature, and then to 300 K in a few ps. VASP, in r²SCAN+rVV10 without spin, then relaxed each glass's atoms and volume at 0 K. Springs kept the hot anions from pairing. So fast a quench leaves more disorder than a real glass has, and the composition may really crystallise or unmix.", "cell": "Number 6 of 6. One cell's values scatter about the glass's.", "atoms_in_the_cell": {"Al": 3, "La": 13, "O": 64, "Si": 20}, "structure": {"method": "A learned potential's quench, last relaxed in r²SCAN+rVV10 by our DFT code.", "cubic_cell_side_angstrom": 11.218, "positions_angstrom": {"Al": [[6.06, 8.25, 9.5], [8.81, 9.13, 10.6], [9.48, 9.43, 5.03]], "La": [[5.03, 0.31, 6.86], [4.6, 6.04, 1.27], [8.16, 5.73, 9.92], [0.5, 0.87, 2.11], [4.05, 4.72, 8.2], [11.04, 9.93, 8.15], [1.93, 1.63, 8.69], [5.63, 8.34, 4.13], [1.68, 6.96, 5.58], [2.76, 2.72, 4.77], [6.02, 2.7, 11.11], [8.23, 4.88, 2.28], [9.81, 1.59, 5.47]], "O": [[1.12, 9.42, 6.16], [2.52, 6.7, 7.87], [5.94, 5.69, 6.1], [3.87, 3.8, 1.13], [1.37, 0.49, 4.52], [5.56, 9.96, 9.04], [3.33, 5.95, 10.22], [8.38, 2.35, 7.51], [1.34, 8.88, 1.33], [2.08, 9.14, 3.86], [5.46, 10.63, 4.48], [1.51, 3.93, 7.91], [0.11, 3.22, 5.17], [5.93, 7.68, 11.2], [7.93, 9.83, 4.31], [7.84, 8.17, 9.51], [3.12, 10.67, 8.21], [10.26, 4.75, 3.16], [8.45, 6.84, 0.67], [3.94, 7.15, 5.24], [6.7, 7.28, 2.42], [9.88, 4.66, 0.12], [6.61, 8.26, 6.29], [3.45, 3.02, 9.91], [0.24, 0.57, 10.46], [6.08, 2.95, 6.51], [6.51, 4.86, 0.4], [10.95, 5.83, 6.9], [10.46, 8.69, 10.97], [3.6, 4.67, 5.89], [5.0, 2.29, 4.32], [10.81, 9.95, 3.95], [10.05, 4.01, 8.44], [0.62, 6.46, 0.7], [10.83, 1.52, 7.86], [10.16, 7.94, 8.09], [9.43, 0.53, 0.92], [9.17, 10.64, 9.73], [9.66, 1.54, 3.14], [3.41, 10.6, 10.74], [7.55, 3.54, 4.25], [2.45, 1.61, 0.59], [5.0, 5.45, 3.59], [7.23, 1.11, 5.19], [5.94, 6.76, 8.45], [1.09, 2.92, 2.84], [0.32, 5.67, 9.54], [1.51, 5.17, 4.16], [1.27, 3.9, 0.05], [9.79, 7.73, 5.45], [9.75, 10.57, 6.36], [6.08, 1.49, 8.64], [3.33, 1.82, 6.9], [2.88, 10.8, 2.05], [9.22, 2.02, 9.97], [8.27, 6.29, 7.2], [7.26, 0.47, 2.63], [6.66, 3.99, 8.89], [5.02, 0.95, 0.94], [3.87, 8.24, 2.2], [1.5, 8.1, 10.01], [7.81, 9.35, 0.82], [7.89, 2.63, 1.35], [3.92, 8.32, 9.45]], "Si": [[8.49, 1.33, 2.04], [0.61, 8.01, 0.17], [6.7, 6.84, 6.99], [2.71, 7.19, 9.4], [6.44, 2.64, 4.9], [6.82, 2.72, 7.93], [0.22, 4.85, 8.14], [2.6, 9.18, 2.31], [4.62, 5.66, 5.11], [9.68, 2.44, 8.49], [7.23, 7.86, 1.01], [3.57, 0.38, 0.79], [0.34, 4.1, 3.78], [1.03, 10.13, 4.71], [9.73, 7.0, 6.89], [2.75, 3.22, 0.18], [6.96, 11.11, 4.1], [9.86, 0.62, 10.56], [3.97, 9.95, 9.38], [0.17, 5.12, 11.1]]}}, "density": {"method": "The volume that VASP's r²SCAN+rVV10 gave after the learned potential's quench.", "known_error": "It was 4% from the measured density (root mean square) in 45 oxide glasses and dense films.", "g_per_cm3": 4.08}, "thermal_conductivity": {"method": "Calculated by the harmonic theory of Allen and Feldman, in r²SCAN+rVV10 without spin, by our plane-wave PAW DFT code. That relaxed the cell's atoms again at its volume, to 0.003 eV/Å, and found its force constants by perturbation theory, at 500 eV and Γ. They were interpolated to 4×4×4 wavevectors, with the long-ranged forces of the Born charges. A mode's diffusivity sums its couplings to the others by the heat flux, and we gave that sum's delta function a Gaussian's standard deviation of 1.3 meV, which is four spacings of the lower half of the modes. The modes have Bose–Einstein statistics, and the structure is frozen at every temperature. Anharmonicity, the long free paths of sound waves, any electrons' heat and a film's interfaces are left out.", "known_error": "It usually reads low, and it failed its check on films. For about 55 bulk oxide glasses at room temperature, it gave a median 0.8 of the measured value, and 0.65 to 1.1 for eight in ten. About a quarter of those were measured as diffusivities, which we multiplied by our own heat capacities. For 19 oxide and nitride films the median was 0.8 too, but that range was 0.5 to 1.6, and it predicted the changes between one laboratory's films no better than assuming none. In–Zn and In–Ga–Zn oxides read 0.45 to 0.75, and no oxide of Hf or Zr could be checked. Other temperatures are nearly unchecked, and the cold values can be much lower still, as Si₃N₄'s was at 100 K.", "cautions": ["Some of these results are doubtful; see the notes after them."], "at_300_k_w_per_m_k": 0.645, "along_x_y_and_z_at_300_k_w_per_m_k": [0.624, 0.684, 0.626], "by_temperature_w_per_m_k": {"100 K": 0.351, "150 K": 0.465, "200 K": 0.545, "250 K": 0.602, "300 K": 0.645, "400 K": 0.702, "500 K": 0.737, "600 K": 0.76}, "notes_on_the_results": {"cautions": ["In this cell, some interpolated modes away from Γ are imaginary, and are left out."]}}, "dielectric_response": {"method": "Perturbation theory in r²SCAN+rVV10 by our DFT code, on a shifted 2×2×2 mesh, with the ions' part from the harmonic modes at Γ. One soft mode can dominate that part in a cell.", "known_error": "These weren't themselves checked against measurements. In 356 oxide cells both constants were a median 2% above those of a method in VASP, whose static constant erred by about 25% against measured oxides. That one was 1.6 to 1.8 times too high for five of nine films with much La or Zr, and only 0.4 to 0.6 of the four highest measured constants, those of Nb₂O₅, SrTa₂O₆, LaLuO₃ and a bismuth borate.", "electronic_dielectric_constant": 3.01, "static_dielectric_constant": 14.2, "mean_born_charges_e": {"Al": 2.78, "La": 3.94, "O": -1.93, "Si": 3.2}}, "run_times": ["r²SCAN+rVV10 relaxation, perturbation theory with a field and Allen–Feldman sums in our DFT code (100 atoms): 560 s on 16 vCPUs (AMD EPYC)."]}